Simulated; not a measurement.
{"formula": "Ba2TiGe2O8", "space_group": "P4bm", "property": "relaxed structure and ground state", "method": {"name": "PBE", "program": "dft", "in_general": "The crystal is relaxed with density functional theory in a plane-wave PAW code, using PBE, a GGA functional, with spin. DFT starts from a learned potential's guess (PET-MAD or PET-OMat) where that lies near the starting structure, and from the starting structure too where the guess goes far. A few collinear magnetic orders are tried wherever a moment survives, and the relaxation keeps the starting symmetry unless such an order lowers it. All this is at 0 K, for perfectly ordered crystals, without zero-point energy, spin–orbit coupling, a Hubbard U or long-range dispersion forces."}, "structure": {"cell": {"a": 8.835, "c": 5.467}, "sites": [["Ba", "4c", 0.1721, 0.6721, 0], ["Ti", "2a", 0, 0, 0.4353], ["Ge", "4c", 0.3675, 0.8675, 0.4739], ["O", "2a", 0, 0, 0.7443], ["O", "2b", 0.5, 0, 0.3356], ["O", "4c", 0.3714, 0.8714, 0.7905], ["O", "8d", 0.0815, 0.1981, 0.322]], "relaxed_in": "PBE", "starting_structure": "a measured one from the Crystallography Open Database", "before_relaxation": {"space_group": "Cmm2", "cell": {"a": 12.292, "b": 12.31, "c": 5.366}, "sites": [["Ba", "4d", 0.1723, 0, 0], ["Ba", "4e", 0, 0.3277, 0.0007], ["Ti", "4c", 0.25, 0.25, 0.5377], ["Ge", "4d", 0.3695, 0, 0.5037], ["Ge", "4e", 0, 0.1325, 0.5142], ["O", "2a", 0, 0, 0.6548], ["O", "2b", 0, 0.5, 0.6348], ["O", "4c", 0.25, 0.25, 0.2177], ["O", "4d", 0.3734, 0, 0.189], ["O", "4e", 0, 0.1246, 0.1925], ["O", "8f", 0.1143, 0.1914, 0.6548], ["O", "8f", 0.1922, 0.3924, 0.6368]]}}, "values": {"volume_Å3_per_atom": 16.42, "density_g_per_cm3": 4.64, "formation_energy_eV_per_atom": -2.465, "band_gap_eV": 3.76, "least_direct_gap_eV": 3.81, "magnetic_order": "none"}, "measured": ["Measured at an unlisted temperature, in space group Cmm2: a = 12.292 Å, b = 12.310 Å and c = 5.366 Å (Nippon Kagaku Kaishi, page 1557, 1981; COD 1535735). The relaxed volume is 5.1% larger. The relaxed crystal is more symmetric than the measured one: its cell's shape differs by strains of up to 0.2%, and its atoms are displaced by up to 0.12 Å."], "notes_on_the_results": {"notes": ["Relaxed Ba₂TiGe₂O₈: space group P4bm, 26 atoms in the primitive cell, 16.42 Å³ per atom, 4.64 g/cm³", "The crystal began in space group Cmm2 with 26 atoms in the primitive cell, and ended within 0.03 Å of this higher symmetry.", "Neighbours: Ba has 10 O (8 at 2.74 to 3.07 and 2 at 3.56 Å) and 1 Ge at 3.56 Å [3 more O at 4.22 to 4.30 Å]. Ti has 5 O (1 at 1.69 and 4 at 1.99 Å) [TiO₅ square pyramid]. Ge has 4 O (1 at 1.73, 2 at 1.77 and 1 at 1.82 Å) [GeO₄ tetrahedron, angles 101 to 119°]. O1 has 1 Ti at 1.69 Å and 4 Ba at 3.56 Å. O2 has 2 Ge at 1.82 Å (131° apart) and 2 Ba at 2.83 Å. O3 has 1 Ge at 1.73 Å and 3 Ba (1 at 2.74 and 2 at 2.92 Å). O4 has 1 Ge at 1.77 Å, 1 Ti at 1.99 Å (Ge–O–Ti 134°) and 2 Ba at 2.81 and 3.07 Å. The shortest Ge–Ge distance is 3.31 Å and Ti–Ge 3.46 Å.", "DFT ends in this structure both from the starting structure and from a learned potential's guess.", "Formation energy: −2.465 eV per atom, from bcc Ba (space group Im-3m), hcp Ti (space group P6_3/mmc), Ge (space group Fd-3m) and O₂ molecules.", "Magnetism: no moments survive from a start with parallel spins.", "Band gap (PBE): 3.76 eV, indirect, from a point near k = (0.25, 0.25, 0) to Γ. At their nearest, the two edges' k-points lie 0.25 Å⁻¹ apart. The least direct gap is 3.81 eV, at Γ. Here k is in the reciprocal axes of the conventional cell."]}, "run_times": {"this_calculation": ["PBE single point, 2 runs (26 atoms, 24 k-points, spin-polarised): 36 to 58 s each on 4 vCPUs (Intel Xeon).", "PBE relaxation, 2 runs (26 atoms): 38 s (16 k-points, 6 steps) and 67 s (24 k-points, 8 steps) on 4 vCPUs (Intel Xeon).", "PBE relaxation (26 atoms, 90 k-points, 2 steps): 15 s on 16 vCPUs (Intel Xeon).", "PBE single point with band energies, 2 runs (26 atoms, 24 k-points): 15 s (bands at 34 k-points) and 23 s (bands at 47 k-points) on 16 vCPUs (Intel Xeon).", "Together these used 27 vCPU-minutes."]}}